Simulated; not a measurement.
{"film": "amorphous In–Ga–Zn oxide (In:Ga:Zn = 1:2:1)", "defect": "one added H", "method": "Plane-wave PAW DFT in VASP 6.6.1, with the potentials In_d, Ga_d_GW, Zn, O and H, at 450 eV, in a periodic amorphous cell of about 72 metal atoms, made self-consistent at the one k-point (¼, ¼, ¼). Each run begins with a rough one in PBEsol, which in a charged cell gives a BRMIX warning, as it starts from neutral atoms. Every run is a single point at a structure that r²SCAN relaxed in our DFT code, in a cell that a learned potential had quenched. A defect's structure is a minimum from a search about one site. It needn't be the lowest there, nor its charge the stable one. The cell has one defect for about 100 O, and a uniform background cancels any charge. Its O are matched to the perfect film's by the least movement, which also names any vacant site, and a distance from the defect is from the nearest of that site and its H. r²SCAN and LAK are meta-GGAs, and HSE06 is a screened hybrid. A quadrupole coupling, as NMR sees it, is C_Q = eQV_zz/h, where V_zz is the largest principal value in size of the electric field gradient at the nucleus, with the atoms at rest and no spin. η is that tensor's asymmetry, from 0 to 1, and near 1 the sign of C_Q means little. Q is 2.85783 for ²H, −25.58 for ¹⁷O, 772 for ¹¹⁵In, 107 for ⁷¹Ga and 122 for ⁶⁷Zn, in mb (Pyykkö, Mol. Phys. 116, 1328, 2018), the last good to 8%. The cores are frozen, so their polarisation is left out. The atoms described are any H, any hydroxyl's O, the nearest metal to any H on metal and, where electrons are trapped, the nearby metal or pair of metals whose spheres gain most s electrons in r²SCAN. Beside an H, those must also match the metals that hold the electrons in our DFT code. If that leaves no O or no metal, the most changed one is added, which is that within 4 Å whose 1s level the defect moves most, up or down. In, Ga and Zn count as bonded to O within 2.65, 2.35 and 2.5 Å, and to H within 2.45, 2.2 and 2.25, and H to O within 1.3.", "film's_making": "The film is modelled by 8 cubic, periodic and stoichiometric cells of 171 atoms, with no surface and no hydrogen of their own. A learned potential cooled each from a melt, at 10 K/ps from 1,900 to 700 K, at no pressure. r²SCAN relaxed the cells to zero pressure, though a cube keeps a shear stress of about 1 GPa, and aged them: it put a vacancy (neutral, and +2) or a proton at each O, or a hydride beside each metal atom, relaxed, undid that and relaxed again, and kept any form that was over 0.04 eV lower with no O–O or metal–metal bond. A wider search can still find lower ones. A sputtered or ALD film isn't made so, and its structure may differ.", "known_errors": "Against PySCF's r²SCAN with all electrons in 11 small molecules, the gradients at In, Ga and Zn were on average 10 to 12% too small with the usual potentials, and 2 to 4% with semicore ones, which free the next s and p shells. With either they were about 4% too small at O, and 3% too large at H. In four cells of amorphous InGaZnO₄, semicore potentials raised In's by 10%, Ga's by 9% and Zn's by 4%. No value here is corrected for that. In five defects' cells with the usual potentials, a cutoff of 600 eV or four k-points moved an element's in r²SCAN by under 1% on average. No larger cell was tried, and no second code has repeated a film.", "lab_check": "Against seven measured couplings of Zn, Ga and O in crystalline oxides and hydroxides, r²SCAN's median miss was 20%, which misses our bar of 15%, LAK's 20% and HSE06's 18%. r²SCAN's were 20 to 26% too small at three Ga, 43% at the one Zn, and up to 17% too large at three O. With semicore potentials, which we tried afterwards, its median miss was 18%. We found none at In or H, or in a film.", "series": "Quadrupole couplings: added H atoms in amorphous In–Ga–Zn oxide (In:Ga:Zn = 1:2:1)", "cell": {"name": "cell 1, site 132", "atoms_with_no_defect": "In18 Ga36 Zn18 O99", "side_Å": 12.86, "film's_density_g/cm³": 5.66}, "charge": "+1", "hydrogen_is": "a hydroxyl", "atoms_within_4_Å_of_the_defect_or_described_below,_by_their_numbers_in_this_cell,_xyz_in_Å": "H 171: 0.00 0.00 0.00; O 72: 0.18 0.46 0.85; O 144: 0.12 -1.52 -1.27; O 81: -1.08 1.42 -1.26; Ga 26: -0.81 2.20 0.40; Ga 25: 0.50 -1.18 2.01; Zn 63: 2.21 1.02 0.15; O 113: -1.15 -1.93 1.39; O 132: 2.15 -1.15 1.02; Ga 46: -1.31 -2.32 -0.44; O 90: 2.30 0.06 -1.59; Zn 69: 0.77 -0.37 -2.79; Ga 53: -2.64 0.43 -1.33; O 88: 1.05 2.82 0.46; In 4: 2.10 -2.06 -0.88; O 129: -2.76 -1.37 -1.12; O 161: -2.48 1.82 1.17; O 116: 0.21 -0.18 3.57", "nuclei": [{"nucleus": "²H of atom 171", "is": "a hydroxyl's H", "neighbours_(and_how_many_O_each_metal_has)": "nearest O at 0.981 and 1.98 Å; its O has Ga at 2.03 Å (5 O), Ga at 2.05 Å (5 O), Zn at 2.22 Å (5 O)", "C_Q_MHz": {"r²SCAN": 0.244, "LAK": 0.243, "HSE06": 0.246}, "η": {"r²SCAN": 0.04, "LAK": 0.04, "HSE06": 0.03}}, {"nucleus": "¹⁷O of atom 72", "is": "a hydroxyl's O", "neighbours_(and_how_many_O_each_metal_has)": "Ga at 2.03 Å (5 O), Ga at 2.05 Å (5 O), Zn at 2.22 Å (5 O); H at 0.981 Å", "from_the_defect_Å": 0.98, "in_the_perfect_film": "Ga at 1.87 Å (5 O), Ga at 1.88 Å (5 O), Zn at 2.01 Å (5 O)", "moved_from_there_Å": 0.43, "in_the_perfect_film_in_r²SCAN": {"C_Q_MHz": 4.26, "η": 0.82}, "C_Q_MHz": {"r²SCAN": -5.18, "LAK": -5.55, "HSE06": -5.17}, "η": {"r²SCAN": 0.74, "LAK": 0.63, "HSE06": 0.77}}, {"nucleus": "⁶⁷Zn of atom 63", "is": "the most changed metal within 4 Å", "neighbours": "O at 1.98, 1.99, 2.16, 2.22 and 2.34 Å; nearest metal Ga at 3.22 Å", "from_the_defect_Å": 2.44, "in_the_perfect_film": "O at 2.01, 2.02, 2.02, 2.24 and 2.30 Å; nearest metal Ga at 3.04 Å", "moved_from_there_Å": 0.12, "in_the_perfect_film_in_r²SCAN": {"C_Q_MHz": -19.2, "η": 0.98}, "C_Q_MHz": {"r²SCAN": 19.7, "LAK": 20.2, "HSE06": 20.1}, "η": {"r²SCAN": 0.33, "LAK": 0.33, "HSE06": 0.33}}], "other_atoms_within_4_Å": {"columns": "the atom (and its neighbours), its distance from the defect in Å, C_Q in MHz in the perfect film in r²SCAN, the same here in r²SCAN, LAK and HSE06, and η here in r²SCAN", "rows": ["O 144 (InGaZn) 1.98 4.40 4.22 3.96 4.41 0.75", "O 81 (InGa2) 2.18 4.48 4.43 4.20 4.60 0.45", "Ga 26 (5 O) 2.38 -12.8 -12.8 -13.0 -13.4 0.99", "Ga 25 (5 O) 2.39 6.5 -4.9 -5.0 -5.2 0.91", "O 113 (InGa2) 2.64 6.96 7.03 6.57 7.26 0.10", "O 132 (InGa2Zn) 2.64 3.70 -3.39 -3.32 -3.44 0.82", "Ga 46 (4 O) 2.69 8.2 -7.0 -6.9 -7.1 0.81", "O 90 (InZn3) 2.80 1.30 1.36 1.17 1.49 0.19", "Zn 69 (4 O) 2.92 -20.8 -21.0 -21.3 -22.0 0.12", "Ga 53 (4 O) 2.99 21.4 19.7 19.9 20.3 0.81", "O 88 (InGa2Zn) 3.04 -2.25 -1.77 -1.64 -1.86 0.69", "In 4 (5 O) 3.07 -208 -248 -245 -261 0.74", "O 129 (InGa2) 3.28 5.61 5.60 5.17 5.84 0.53", "O 161 (Ga2Zn) 3.29 -5.31 -5.34 -5.13 -5.55 0.70", "O 116 (Ga3) 3.58 5.31 5.72 5.41 5.92 0.40"]}, "run_times": ["r²SCAN ground state, with core levels and field gradients, in VASP, 2 runs (171 to 172 atoms): 622 to 694 s each on 16 vCPUs (AMD EPYC, Intel Xeon).", "LAK ground state, with core levels and field gradients, in VASP (172 atoms): 1,148 s on 16 vCPUs (AMD EPYC).", "HSE06 ground state, with core levels and field gradients, in VASP (172 atoms): 2,093 s on 16 vCPUs (Intel Xeon)."]}